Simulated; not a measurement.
{"formula": "NaBaAuSnS4", "space_group": "I-4", "property": "orbital make-up of the electronic states", "method": {"name": "r²SCAN+rVV10, with Löwdin's projections of the states", "program": "our DFT code", "known_error": "In our tests on 61 crystals, our DFT code and VASP agreed within 0.05 eV on a centre and 1 point on a share nine times in ten, but another choice of orbitals often changes a share by 10 to 60% of itself, and typically moves a centre by 0.1 eV, or by 0.3 for an early metal's d and 0.7 for a metal's p."}, "notes": ["Our DFT code projects the states on free atoms' orbitals, made orthogonal by Löwdin's method, and our own script averages over energy, so counts and shares are approximate.", "A shell's centre is the mean energy of the middle 80% of its filled states, over all its element's atoms, and its marks are the means around their 10% and 90% points. Its count includes its share of the bonds, so a formally empty shell has one too.", "Energies are from the valence-band top, and states are counted down to −12 eV, or −17 for Ba 5p, Sn 5s, Sn 5p and S 3p. A shell may have gaps between its marks, so its centre is a mean and needn't be a level. Weight in a distant band can pull a mark far out, and the centre too.", "The shares of the highest filled and the lowest empty state are means over any states that are degenerate with them. Those within 0.3 eV can differ, since a flatter band nearby can outweigh that state.", "The empty d shell of Ba is projected on for the shares, and not for the counts.", "The d shell of Ba is wide enough to take in part of the neighbours' states, so its weight in the filled states can be too high.", "These states are calculated without spin–orbit coupling, which would split Au 5d, Ba 5p and Sn 5p."], "caution": "Some of these results are doubtful; see the notes after them.", "values": {"filled_shells": {"Ba 5p": {"electrons_per_atom": 6.0, "centre_eV": -13.38, "lower_mark_eV": -14.1, "upper_mark_eV": -12.7}, "Au 5d": {"electrons_per_atom": 9.7, "centre_eV": -3.52, "lower_mark_eV": -5.1, "upper_mark_eV": -1.4}, "Sn 5s": {"electrons_per_atom": 1.2, "centre_eV": -9.41, "lower_mark_eV": -14.5, "upper_mark_eV": -6.0}, "Sn 5p": {"electrons_per_atom": 2.0, "centre_eV": null, "lower_mark_eV": null, "upper_mark_eV": -2.9}, "S 3p": {"electrons_per_atom": 4.9, "centre_eV": -3.37, "lower_mark_eV": -5.8, "upper_mark_eV": -1.5}}, "shares_within_0.3_eV_of_the_valence_band_top_percent": {"S 3p": 56, "Au 5d": 33, "Sn 5s": 2, "Sn 5p": 2, "Ba 5d": 1, "the rest": 7}, "shares_within_0.3_eV_of_the_conduction_band_bottom_percent": {"S 3p": 27, "Sn 5s": 15, "Ba 5d": 2, "Au 5d": 1, "the rest": 55}, "shares_of_the_highest_filled_state_percent": {"S 3p": 60, "Au 5d": 31, "Sn 5s": 4, "Ba 5d": 1, "the rest": 5}, "shares_of_the_lowest_empty_state_percent": {"S 3p": 21, "Sn 5s": 14, "Au 5d": 1, "Ba 5d": 1, "the rest": 63}}, "structure": {"cell": {"a": 7.066, "c": 8.054}, "sites": [["Na", "2a", 0, 0, 0], ["Ba", "2c", 0, 0.5, 0.25], ["Au", "2b", 0, 0, 0.5], ["Sn", "2d", 0, 0.5, 0.75], ["S", "8g", 0.1886, 0.2919, 0.5815]], "relaxed_in": "r²SCAN+rVV10", "starting_structure": "a calculated one from the Open Quantum Materials Database"}, "ground_state": {"method": "r²SCAN+rVV10", "program": "our DFT code", "energy_above_hull_meV_per_atom": 79, "magnetic_order": "none"}, "notes_on_the_results": {"notes": ["Part of Sn 5p lies far down, among the s bands, which pull its lower mark down to −13.6 eV, and can pull its centre too, which comes out at −6.81 eV, so neither is given as a value.", "The highest energy at which Ba 5p holds most of the states is −13.47 eV, with no empty range between that and the next filled states.", "The rest of the states lies in shells that aren't named, such as most elements' outer s, or in no orbital, as between the atoms. At the conduction-band bottom it is so large that the named shells are a poor description. Most metals' empty p shells aren't projected on, so their neighbours' counts and shares take in part of that weight.", "The remaining notes are on the crystal's structure and ground state.", "At its size, the gap in r²SCAN+rVV10 is typically 20 to 40% too narrow, by our tests, and can be under half the real one."]}, "run_times": {"this_property": ["Our DFT code, r²SCAN+rVV10 single point with density of states, 2 runs (8 atoms, 6×6×6 k-mesh, 11×11×11 k-mesh for the density of states): 27 to 36 s each on 16 vCPUs (Intel Xeon).", "Of these, the runs added for the analysis of the shells (methods run: r²SCAN+rVV10) used 7.2 vCPU-minutes.", "Of these, the runs added for the analysis of the band edges (methods run: r²SCAN+rVV10) used 9.6 vCPU-minutes.", "A calculation may also rest on runs that weren't added for it."]}}